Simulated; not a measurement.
{"formula": "LaPtAlN", "space_group": "P4/nmm", "property": "electric field gradients and quadrupole couplings", "method": {"name": "r²SCAN", "program": "dft", "known_error": "In our tests on 74 crystals, 83 quadrupole couplings of various elements lay typically 10% from the measured ones, and within 25% four times in five, though small ones can be far off."}, "notes": ["The gradients are for atoms at rest. Vzz is the tensor's principal value of largest size. A coupling is the size of eQVzz/h, for the isotope's tabulated quadrupole moment Q (Stone, IAEA, INDC(NDS)-0833, 2021).", "Spin–orbit coupling is left out, which can move the gradients at and beside Pt. In our tests it moved some heavy elements' by next to nothing, and Bi's in Bi₂Se₃ by over half."], "caution": "Some of these results are doubtful; see the notes after them.", "values": {"sites": {"La": {"Vzz_1e21_V_per_m2": -10.3, "asymmetry": 0.0, "isotope": "139La", "quadrupole_coupling_size_MHz": 51.1, "highest_NQR_line_MHz": 10.9}, "Pt": {"Vzz_1e21_V_per_m2": null}, "Al": {"Vzz_1e21_V_per_m2": -3.36, "asymmetry": 0.0, "Vzz_axis": "along c (towards a neighbouring N)", "isotope": "27Al", "quadrupole_coupling_size_MHz": 11.9, "highest_NQR_line_MHz": 3.57}, "N": {"Vzz_1e21_V_per_m2": -2.45, "asymmetry": 0.0, "isotope": "14N", "quadrupole_coupling_size_MHz": 1.21, "highest_NQR_line_MHz": 0.906}}}, "structure": {"origin_choice": 2, "cell": {"a": 3.994, "c": 8.786}, "sites": [["La", "2c", 0.25, 0.25, 0.3543], ["Pt", "2a", 0.75, 0.25, 0], ["Al", "2c", 0.25, 0.25, 0.8357], ["N", "2c", 0.25, 0.25, 0.6242]], "relaxed_in": "r²SCAN", "starting_structure": "a calculated one from the Alexandria database"}, "ground_state": {"method": "r²SCAN", "program": "dft", "energy_above_hull_meV_per_atom": 99, "magnetic_order": "none"}, "notes_on_the_results": {"notes": ["In 10²¹ V/m², Vzz comes out as +5.45 (asymmetry 0.00) at Pt. That isn't given as a value, since it's what is left of large parts that cancel, on which our codes have disagreed.", "By Löwdin's projections, Al's p orbital along the axis of Vzz holds 0.69 electrons, and the two across it 0.72 each on average. These counts move charge from anions to cations, so they compare only between sites with like neighbours, and to about 0.03 electron. In our tests an imbalance of under 0.2 electron followed the gradient poorly.", "At La and N, a coarser mesh of k-points may change the gradient by up to a quarter, or by 0.04 × 10²¹ V/m² where it is small."]}, "run_times": {"this_property": ["r²SCAN single point with electric field gradients (8 atoms, 2,890 k-points): 8 s on 16 vCPUs (AMD EPYC).", "r²SCAN single point with electric field gradients (8 atoms, 1,210 k-points): 32 s on 4 vCPUs (Intel Xeon).", "r²SCAN single point (8 atoms, 648 k-points): 16 s on 4 vCPUs (AMD EPYC).", "Together these used 5.3 vCPU-minutes."]}}